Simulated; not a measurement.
{"formula": "MgZr3Ru2", "space_group": "P4/mmm", "property": "plasma frequency and Fermi velocity", "method": {"name": "r²SCAN", "program": "The DFT code and BoltzTraP2 26.3.1", "known_error": "In our tests on 28 metals, its plasma frequencies missed the measured ones by 13% in the median and were mostly too high, most of all in the magnets Fe and FeSn, at 1.7 and 2.6 times the measured."}, "notes": ["BoltzTraP2 interpolated the bands from 1125 irreducible k-points. The sums over the Fermi surface are at 300 K, without spin–orbit coupling. The plasma frequency is Drude's, unscreened. All electrons are taken to have one mean free path λ, which isn't calculated. Correlations that make electrons heavier are left out."], "structure": {"cell": {"a": 3.296, "c": 10.3}, "sites": [["Mg", "1a", 0, 0, 0], ["Zr", "1d", 0.5, 0.5, 0.5], ["Zr", "2h", 0.5, 0.5, 0.1878], ["Ru", "2g", 0, 0, 0.3414]], "relaxed_in": "r²SCAN", "starting_structure": "a calculated one from the Alexandria database"}, "values": {"plasma_frequency_eV": 2.76, "rms_fermi_velocity_1e5_m_per_s": 4.56, "resistivity_times_mean_free_path_1e-16_ohm_m2": 32.9, "lowest_plasma_frequency_eV": 2.73, "highest_plasma_frequency_eV": 2.78, "resistivity_times_mean_free_path_along_best_axis_1e-16_ohm_m2": 29.8, "resistivity_times_mean_free_path_along_worst_axis_1e-16_ohm_m2": 34.6}, "ground_state": {"method": "r²SCAN", "program": "dft", "energy_above_hull_meV_per_atom": 63, "magnetic_order": "none"}, "notes_on_the_results": {"notes": ["The plasma frequency is 2.78 eV in the ab plane and 2.73 along c, with a root mean square of 2.76. On their own k-mesh, these sums have 0.26 states per eV and atom at the Fermi level.", "The resistivity times λ is 34.6 × 10⁻¹⁶ Ω m² in the ab plane and 29.8 along c, with a harmonic mean of 32.9."]}, "run_times": {"this_property": ["r²SCAN single point with band energies, 2 runs (6 atoms, 392 k-points): 9 s (bands at 72 k-points) and 12 s (bands at 180 k-points) on 4 vCPUs (AMD EPYC).", "r²SCAN single point with band energies, 5 runs (6 atoms, 392 k-points): from 8 s (bands at 320 k-points) to 12 s (bands at 1,125 k-points) on 16 vCPUs (AMD EPYC), summing to 51 s.", "BoltzTraP2, band interpolation and Boltzmann transport, 4 runs (6 atoms): from 3 s (5 bands, 72 irreducible k-points) to 10 s (7 bands, 1,125 irreducible k-points) on 4 vCPUs, summing to 22 s.", "Together these used 16 vCPU-minutes."]}}